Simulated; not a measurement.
{"formula": "TaNiIrPt", "space_group": "I-4m2", "property": "plasma frequency and Fermi velocity", "method": {"name": "r²SCAN", "program": "The DFT code and BoltzTraP2 26.3.1", "known_error": "In our tests on 28 metals, its plasma frequencies missed the measured ones by 13% in the median and were mostly too high, most of all in the magnets Fe and FeSn, at 1.7 and 2.6 times the measured."}, "notes": ["BoltzTraP2 interpolated the bands from 759 irreducible k-points. The sums over the Fermi surface are at 300 K, without spin–orbit coupling. The plasma frequency is Drude's, unscreened. All electrons are taken to have one mean free path λ, which isn't calculated. Correlations that make electrons heavier are left out."], "values": {"plasma_frequency_eV": 4.69, "rms_fermi_velocity_1e5_m_per_s": 4.31, "resistivity_times_mean_free_path_1e-16_ohm_m2": 11.3, "lowest_plasma_frequency_eV": 4.24, "highest_plasma_frequency_eV": 5.47, "resistivity_times_mean_free_path_along_best_axis_1e-16_ohm_m2": 8.09, "resistivity_times_mean_free_path_along_worst_axis_1e-16_ohm_m2": 14.0}, "structure": {"cell": {"a": 3.888, "c": 7.579}, "sites": [["Ta", "2a", 0, 0, 0], ["Ni", "2b", 0, 0, 0.5], ["Ir", "2c", 0, 0.5, 0.25], ["Pt", "2d", 0, 0.5, 0.75]], "relaxed_in": "r²SCAN", "starting_structure": "a calculated one from the Alexandria database"}, "ground_state": {"method": "r²SCAN", "program": "dft", "energy_above_hull_meV_per_atom": 57, "magnetic_order": "none"}, "notes_on_the_results": {"notes": ["The plasma frequency is 4.24 eV in the ab plane and 5.47 along c, with a root mean square of 4.69. On their own k-mesh, these sums have 0.65 states per eV and atom at the Fermi level.", "The resistivity times λ is 14.0 × 10⁻¹⁶ Ω m² in the ab plane and 8.09 along c, with a harmonic mean of 11.3."]}, "run_times": {"this_property": ["r²SCAN single point with band energies, 5 runs (4 atoms, 800 k-points): from 12 s (bands at 117 k-points) to 34 s (bands at 759 k-points) on 4 vCPUs (AMD EPYC), summing to 1.7 min.", "BoltzTraP2, band interpolation and Boltzmann transport, 3 runs (4 atoms, 4 bands): from 10 s (301 irreducible k-points) to 12 s (759 irreducible k-points) on 4 vCPUs (Intel Xeon), summing to 33 s.", "Together these used 9.1 vCPU-minutes."]}}